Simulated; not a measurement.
{"formula": "Cu4PdS4", "space_group": "I-42m", "property": "relaxed structure and formation energy", "method": {"name": "r²SCAN", "program": "dft", "known_error": "On compounds other than oxides and halides in our tests, it missed measured formation enthalpies by 0.06 eV per atom and volumes by 1.6% on average. Its competing phases and elements may have used any of our builds. Put on one zero, their energies agreed within 0.13 meV per atom in nine of ten, but about one magnetic run in fifty ended in another state."}, "notes": ["A learned potential took the relaxation's first steps, and DFT finished it. No distortion of lower symmetry was looked for, except any that an order of spins or orbitals brings, so the crystal may be unstable against one.", "The hull is built from a list of measured and predicted phases of these elements, in the same method. Most of those were relaxed by a learned potential and then loosely by DFT, which in a few left the potential's cell as it was.", "In our tests the cohesive energies of 22 transition metals missed by 0.4 eV per atom on average, and a compound carries its elements' errors in proportion.", "The states at the Fermi level are averaged over about 0.1 eV.", "A label such as Cu1 counts that element's sites, in the structure's order.", "Our list of phases has no other structure of this formula, so none was compared."], "structure": {"cell": {"a": 5.308, "c": 10.763}, "sites": [["Cu", "4c", 0, 0.5, 0], ["Cu", "4e", 0, 0, 0.2436], ["Pd", "2a", 0, 0, 0], ["S", "8i", 0.237, 0.237, 0.3707]], "relaxed_in": "r²SCAN", "before_relaxation": {"source": "a calculated one from the Alexandria database", "space_group": "I-42m", "cell": {"a": 5.351, "c": 10.876}, "sites": [["Cu", "4c", 0, 0.5, 0], ["Cu", "4e", 0, 0, 0.2433], ["Pd", "2a", 0, 0, 0], ["S", "8i", 0.2373, 0.2373, 0.3711]]}}, "values": {"formation_energy_eV_per_atom": -0.207, "energy_above_hull_meV_per_atom": 110, "cohesive_energy_eV_per_atom": 3.71, "band_gap_eV": 0.0, "states_at_fermi_level_per_eV_per_atom": 0.65, "unenhanced_sommerfeld_coefficient_mJ_per_K2_per_mol_of_atoms": 1.54, "density_g_per_cm3": 5.35, "volume_Å3_per_atom": 16.85, "magnetic_order": "none", "dimensions_of_bonding": 3, "is_polar": false, "nearest_neighbours_Å": {"Cu–S": 2.24, "Pd–S": 2.42}, "neighbours": {"Cu1": "4 S at 2.34 Å and 2 Pd at 2.65 Å [CuS₄ tetrahedron, angles 107 to 115°]", "Cu2": "4 S (2 at 2.24 and 2 at 2.33 Å) and 1 Pd at 2.62 Å [CuS₄ tetrahedron, angles 105 to 116°]", "Pd": "4 S at 2.42 Å and 6 Cu (2 at 2.62 and 4 at 2.65 Å) [PdS₄ tetrahedron]", "S": "4 Cu (1 at 2.24, 1 at 2.33 and 2 at 2.34 Å) and 1 Pd at 2.42 Å"}, "shortest_distances_of_other_pairs_Å": {"Cu–Cu": 3.73}, "lowest_mixture_of_other_formulas": [{"formula": "Cu3S2", "space_group": "P-42_1m", "share_of_atoms": 0.556, "formation_energy_eV_per_atom": -0.267, "structure_is_by_analogy": true}, {"formula": "PdS", "space_group": "P4_2/m", "share_of_atoms": 0.222, "formation_energy_eV_per_atom": -0.467, "structure_is_from": "the Materials Project"}, {"formula": "CuS", "space_group": "R-3m", "share_of_atoms": 0.222, "formation_energy_eV_per_atom": -0.293, "structure_is_from": "our own calculations"}], "energy_above_that_mixture_meV_per_atom": 110}, "notes_on_the_results": {"notes": ["Through its 4 S, Cu1 shares edges with 2 Pd, and corners with 12 Cu (Cu–S–Cu 106 to 113°). Through its 4 S, Cu2 shares an edge with 1 Pd, and corners with 12 Cu (Cu–S–Cu 106 to 113°) and 2 Pd. Through its 4 S, Pd shares edges with 6 Cu, and corners with 4 Cu.", "The formation energy is relative to fcc Cu, fcc Pd (ferromagnetic in r²SCAN, unlike the real metal; the moments lower that metal by about 10 meV per Pd atom) and orthorhombic S₈.", "The CuS in the mixture lies 8 meV per atom below a measured form, which is in space group P6_3/mmc (COD 9009723).", "No lower state came from starting with parallel or opposed spins."]}, "run_times": {"relaxation_and_ground_state": ["The learned potential PET-MAD, first guess at the structure, which DFT may not use (9 atoms): 15 s on 4 vCPUs (AMD EPYC).", "r²SCAN single point, 8 runs: from 6 s (9 atoms, 200 k-points, light settings) to 25 s (18 atoms, 100 k-points, spin-polarised, light settings) on 4 vCPUs, summing to 1.7 min.", "r²SCAN single point (18 atoms, 128 k-points, spin-polarised, light settings): 12 s on 16 vCPUs (AMD EPYC).", "r²SCAN relaxation (9 atoms, 245 k-points, 5 steps): 21 s on 4 vCPUs (Intel Xeon).", "r²SCAN single point with band energies (9 atoms, 288 k-points, bands at 153 k-points): 10 s on 16 vCPUs (AMD EPYC).", "Together these used 15 vCPU-minutes."]}}